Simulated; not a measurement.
{"series": "a molecule that passivates one dangling bond and frees an H atom (at H113, a dangling bond on Si, backed by two Si and one O) in a stack of HfO₂ on Si(001), by the molecule", "what_changes": "the molecule", "about": "These values are gathered from the members' own records, and the series may have further members that aren't given here. A pair of members is compared in the methods that have both. The methods disagree on it if two put it in opposite orders, each by more than any stated margin, and it's otherwise too close to tell if one is within that margin. Signs are counted likewise. A percentage is null where the mean size is within the margin. Agreement between methods doesn't show that they're right.", "quantities": [{"quantity": "the barrier from the start, in eV", "methods_and_checks": ["Plane-wave PAW DFT, with waves that fade out about a cutoff of 510 eV and end at 561, the one k-point (¼, ¼, ¼) and 0.01 eV of Gaussian smearing. A learned potential proposed each route, and r²SCAN and HSE06 each relaxed its ends and its elastic band, unless a member's note says otherwise. The other hybrids are single points on HSE06's path, and the other functionals on r²SCAN's. Each member has its own lowest route, so the partner atoms can differ, as well as what the series changes. A route has a start and an end. Each is this route's own local minimum, with the reactants or the products side by side, and their lowest form can lie well under it. A site alone was relaxed once from the clean stack's structure, with no search for lower forms. Against 10 measured activation energies of H₂'s reaction with dangling bonds and of the H's loss, with zero-point terms, HSE06 was 0.35 eV off on average (16% of their size). That missed our marks, but beat predicting no change between like cases. The others' mean misses were: HISS 0.36 eV (17%), r²SCAN 0.39 eV (18%). At the Si and Ge of a channel, its barriers counted from H₂ in the gas were on average 0.33 eV too low (21%), and its energies to free an H atom 0.48 eV too high (18%). Some of the measured barriers count from H₂ dissolved in the oxide, which could move that first error by 0.1 eV (6%) either way. Those are all in Si, SiGe, SiC or SiO₂, and no other material's, passivant's or step's energy was checked."], "members": [{"member": "HCl", "note": "In HSE06 and r²SCAN the H that is given off ends bonded to Si93, and not as a free atom. In HSE06 the program warned that an end may lie above its minimum, which would make the barrier from it too low. In HSE06 the path from the end has to climb at least 1.64 eV out of a well past the top, which is more than its barrier. So no rate is given that way. In HSE06 the path passes a well of at least 1.64 eV, so it is more than one step, and only one of its tops was climbed. In HSE06 the path dips at least 1.64 eV under its start on that side of the top, so the barrier from that dip is higher. In HSE06 the path dips at least 0.24 eV under its end on that side of the top, so the barrier from that dip is higher. In r²SCAN the start reacted as it relaxed, so it was relaxed again with Si102–Cl238 held apart, at about a learned potential's distance. It is no minimum, and energies that count from it depend on that distance. In r²SCAN the program warned that the band's barrier is doubtful. In r²SCAN no point of the path is higher than its start, which stands for the top. In r²SCAN the path from the start has to climb at least 1.58 eV out of a well past the top, which is more than its barrier. So no rate is given that way. In r²SCAN the path passes a well of at least 1.58 eV, so it is more than one step, and only one of its tops was climbed. In r²SCAN the path dips at least 0.80 eV under its end on that side of the top, so the barrier from that dip is higher. In r²SCAN another route's end, with the products placed otherwise, lies 0.27 eV under this one's, so the barrier from there is that much higher. An H lies between its bonds at only one of HSE06's and r²SCAN's tops. So r²SCAN's zero-point terms may not suit the hybrids' barriers, and neither the hybrids' rates nor an isotope ratio is given.", "HSE06": 0.13, "HISS": 0.18, "LC-ωPBE": 0.26, "r²SCAN": 0.0, "r²SCAN+rVV10": 0.0, "RPBE": 0.0}, {"member": "HF", "note": "In HSE06 and r²SCAN the H that is given off ends bonded to Si89, and not as a free atom. In HSE06 and r²SCAN the program warned that an end may lie above its minimum, which would make the barrier from it too low. In HSE06 the path passes a well of at least 0.30 eV, so it is more than one step, and only one of its tops was climbed. In HSE06 the path dips at least 0.30 eV under its start on that side of the top, so the barrier from that dip is higher. In r²SCAN the path passes a well of at least 0.21 eV, so it is more than one step, and only one of its tops was climbed. In r²SCAN another route's start, with the reactants placed otherwise, lies 0.32 eV under this one's, so the barrier from there is that much higher.", "HSE06": 0.24, "HISS": 0.23, "LC-ωPBE": 0.25, "r²SCAN": 0.24, "r²SCAN+rVV10": 0.23, "RPBE": 0.23}, {"member": "H₂", "note": "In HSE06 and r²SCAN the H that is given off ends bonded to Si93, and not as a free atom. In HSE06 the program warned that an end may lie above its minimum, which would make the barrier from it too low. In HSE06 the path passes a well of at least 0.25 eV, so it is more than one step, and only one of its tops was climbed. In HSE06 the path dips at least 0.12 eV under its end on that side of the top, so the barrier from that dip is higher.", "HSE06": 0.76, "HISS": 0.75, "LC-ωPBE": 0.73, "r²SCAN": 0.71, "r²SCAN+rVV10": 0.7, "RPBE": 0.82}, {"member": "H₂O", "note": "The two functionals' paths differ, so only the values on HSE06's, whose climbed top is the lower, are given here. In HSE06 and r²SCAN the H that is given off ends bonded to Si93 and Si102, and not as a free atom. In HSE06 the program warned that an end may lie above its minimum, which would make the barrier from it too low. In HSE06 the path passes a well of at least 0.21 eV, so it is more than one step, and only one of its tops was climbed. In HSE06 the path dips at least 0.21 eV under its start on that side of the top, so the barrier from that dip is higher. HSE06's band came to another top than r²SCAN's, with an atom over 0.7 Å away. So their barriers differ by the route as well as by the functional, and the top's vibrations aren't those of HSE06's.", "HSE06": 0.6, "HISS": 0.69, "LC-ωPBE": 0.71}], "agreement": {"margin": 0.05, "all methods": {"on_each_member's_sign": {"agree": 3, "disagree": 0, "too_close_to_tell": 1}, "on_each_pair's_order": {"agree": 4, "disagree": 0, "too_close_to_tell": 2}}, "HISS against HSE06": {"on_each_member's_sign": {"agree": 4, "disagree": 0}, "on_each_pair's_order": {"agree": 5, "disagree": 0, "too_close_to_tell": 1}, "mean_difference": 0.03, "mean_absolute_difference_as_percent_of_the_mean_size": 9.2, "mean_absolute_difference_in_changes_between_members_as_percent_of_their_mean_size": 16.0}, "LC-ωPBE against HSE06": {"on_each_member's_sign": {"agree": 4, "disagree": 0}, "on_each_pair's_order": {"agree": 4, "disagree": 0, "too_close_to_tell": 2}, "mean_difference": 0.055, "mean_absolute_difference_as_percent_of_the_mean_size": 16.2, "mean_absolute_difference_in_changes_between_members_as_percent_of_their_mean_size": 25.8}, "r²SCAN against HSE06": {"on_each_member's_sign": {"agree": 2, "disagree": 0, "too_close_to_tell": 1}, "on_each_pair's_order": {"agree": 3, "disagree": 0}, "mean_difference": -0.06, "mean_absolute_difference_as_percent_of_the_mean_size": 15.9, "mean_absolute_difference_in_changes_between_members_as_percent_of_their_mean_size": 20.6}, "r²SCAN+rVV10 against HSE06": {"on_each_member's_sign": {"agree": 2, "disagree": 0, "too_close_to_tell": 1}, "on_each_pair's_order": {"agree": 3, "disagree": 0}, "mean_difference": -0.0667, "mean_absolute_difference_as_percent_of_the_mean_size": 17.7, "mean_absolute_difference_in_changes_between_members_as_percent_of_their_mean_size": 19.0}, "RPBE against HSE06": {"on_each_member's_sign": {"agree": 2, "disagree": 0, "too_close_to_tell": 1}, "on_each_pair's_order": {"agree": 3, "disagree": 0}, "mean_difference": -0.0267, "mean_absolute_difference_as_percent_of_the_mean_size": 17.7, "mean_absolute_difference_in_changes_between_members_as_percent_of_their_mean_size": 30.2}}}, {"quantity": "the reverse barrier, in eV", "methods_and_checks": ["Plane-wave PAW DFT, with waves that fade out about a cutoff of 510 eV and end at 561, the one k-point (¼, ¼, ¼) and 0.01 eV of Gaussian smearing. A learned potential proposed each route, and r²SCAN and HSE06 each relaxed its ends and its elastic band, unless a member's note says otherwise. The other hybrids are single points on HSE06's path, and the other functionals on r²SCAN's. Each member has its own lowest route, so the partner atoms can differ, as well as what the series changes. A route has a start and an end. Each is this route's own local minimum, with the reactants or the products side by side, and their lowest form can lie well under it. A site alone was relaxed once from the clean stack's structure, with no search for lower forms. Against 10 measured activation energies of H₂'s reaction with dangling bonds and of the H's loss, with zero-point terms, HSE06 was 0.35 eV off on average (16% of their size). That missed our marks, but beat predicting no change between like cases. The others' mean misses were: HISS 0.36 eV (17%), r²SCAN 0.39 eV (18%). At the Si and Ge of a channel, its barriers counted from H₂ in the gas were on average 0.33 eV too low (21%), and its energies to free an H atom 0.48 eV too high (18%). Some of the measured barriers count from H₂ dissolved in the oxide, which could move that first error by 0.1 eV (6%) either way. Those are all in Si, SiGe, SiC or SiO₂, and no other material's, passivant's or step's energy was checked."], "members": [{"member": "HCl", "note": "In HSE06 and r²SCAN the H that is given off ends bonded to Si93, and not as a free atom. In HSE06 the program warned that an end may lie above its minimum, which would make the barrier from it too low. In HSE06 the path from the end has to climb at least 1.64 eV out of a well past the top, which is more than its barrier. So no rate is given that way. In HSE06 the path passes a well of at least 1.64 eV, so it is more than one step, and only one of its tops was climbed. In HSE06 the path dips at least 1.64 eV under its start on that side of the top, so the barrier from that dip is higher. In HSE06 the path dips at least 0.24 eV under its end on that side of the top, so the barrier from that dip is higher. In r²SCAN the start reacted as it relaxed, so it was relaxed again with Si102–Cl238 held apart, at about a learned potential's distance. It is no minimum, and energies that count from it depend on that distance. In r²SCAN the program warned that the band's barrier is doubtful. In r²SCAN no point of the path is higher than its start, which stands for the top. In r²SCAN the path from the start has to climb at least 1.58 eV out of a well past the top, which is more than its barrier. So no rate is given that way. In r²SCAN the path passes a well of at least 1.58 eV, so it is more than one step, and only one of its tops was climbed. In r²SCAN the path dips at least 0.80 eV under its end on that side of the top, so the barrier from that dip is higher. In r²SCAN another route's end, with the products placed otherwise, lies 0.27 eV under this one's, so the barrier from there is that much higher. An H lies between its bonds at only one of HSE06's and r²SCAN's tops. So r²SCAN's zero-point terms may not suit the hybrids' barriers, and neither the hybrids' rates nor an isotope ratio is given.", "HSE06": 0.83, "HISS": 0.97, "LC-ωPBE": 1.11, "r²SCAN": 0.89, "r²SCAN+rVV10": 0.88, "RPBE": 0.67}, {"member": "HF", "note": "In HSE06 and r²SCAN the H that is given off ends bonded to Si89, and not as a free atom. In HSE06 and r²SCAN the program warned that an end may lie above its minimum, which would make the barrier from it too low. In HSE06 the path passes a well of at least 0.30 eV, so it is more than one step, and only one of its tops was climbed. In HSE06 the path dips at least 0.30 eV under its start on that side of the top, so the barrier from that dip is higher. In r²SCAN the path passes a well of at least 0.21 eV, so it is more than one step, and only one of its tops was climbed. In r²SCAN another route's start, with the reactants placed otherwise, lies 0.32 eV under this one's, so the barrier from there is that much higher.", "HSE06": 1.24, "HISS": 1.26, "LC-ωPBE": 1.23, "r²SCAN": 1.34, "r²SCAN+rVV10": 1.31, "RPBE": 1.28}, {"member": "H₂O", "note": "The two functionals' paths differ, so only the values on HSE06's, whose climbed top is the lower, are given here. In HSE06 and r²SCAN the H that is given off ends bonded to Si93 and Si102, and not as a free atom. In HSE06 the program warned that an end may lie above its minimum, which would make the barrier from it too low. In HSE06 the path passes a well of at least 0.21 eV, so it is more than one step, and only one of its tops was climbed. In HSE06 the path dips at least 0.21 eV under its start on that side of the top, so the barrier from that dip is higher. HSE06's band came to another top than r²SCAN's, with an atom over 0.7 Å away. So their barriers differ by the route as well as by the functional, and the top's vibrations aren't those of HSE06's.", "HSE06": 0.89, "HISS": 0.95, "LC-ωPBE": 0.77}, {"member": "NH₃", "note": "In HSE06 and r²SCAN the step between the relaxed ends differs from its name, as Si102–N238 is bonded at both ends. In HSE06 and r²SCAN the H that is given off ends bonded to Si93, and not as a free atom. In r²SCAN another route's end, with the products placed otherwise, lies 0.47 eV under this one's, so the barrier from there is that much higher.", "HSE06": 0.44, "HISS": 0.53, "LC-ωPBE": 0.56, "r²SCAN": 0.45, "r²SCAN+rVV10": 0.44, "RPBE": 0.35}], "agreement": {"margin": 0.05, "all methods": {"on_each_member's_sign": {"agree": 4, "disagree": 0}, "on_each_pair's_order": {"agree": 5, "disagree": 1}}, "HISS against HSE06": {"on_each_member's_sign": {"agree": 4, "disagree": 0}, "on_each_pair's_order": {"agree": 5, "disagree": 0, "too_close_to_tell": 1}, "mean_difference": 0.0775, "mean_absolute_difference_as_percent_of_the_mean_size": 9.1, "mean_absolute_difference_in_changes_between_members_as_percent_of_their_mean_size": 15.9}, "LC-ωPBE against HSE06": {"on_each_member's_sign": {"agree": 4, "disagree": 0}, "on_each_pair's_order": {"agree": 5, "disagree": 1}, "mean_difference": 0.0675, "mean_absolute_difference_as_percent_of_the_mean_size": 15.6, "mean_absolute_difference_in_changes_between_members_as_percent_of_their_mean_size": 54.1}, "r²SCAN against HSE06": {"on_each_member's_sign": {"agree": 3, "disagree": 0}, "on_each_pair's_order": {"agree": 3, "disagree": 0}, "mean_difference": 0.0567, "mean_absolute_difference_as_percent_of_the_mean_size": 6.8, "mean_absolute_difference_in_changes_between_members_as_percent_of_their_mean_size": 11.3}, "r²SCAN+rVV10 against HSE06": {"on_each_member's_sign": {"agree": 3, "disagree": 0}, "on_each_pair's_order": {"agree": 3, "disagree": 0}, "mean_difference": 0.04, "mean_absolute_difference_as_percent_of_the_mean_size": 4.8, "mean_absolute_difference_in_changes_between_members_as_percent_of_their_mean_size": 8.8}, "RPBE against HSE06": {"on_each_member's_sign": {"agree": 3, "disagree": 0}, "on_each_pair's_order": {"agree": 3, "disagree": 0}, "mean_difference": -0.07, "mean_absolute_difference_as_percent_of_the_mean_size": 11.6, "mean_absolute_difference_in_changes_between_members_as_percent_of_their_mean_size": 25.0}}}, {"quantity": "the reaction energy, in eV", "methods_and_checks": ["Plane-wave PAW DFT, with waves that fade out about a cutoff of 510 eV and end at 561, the one k-point (¼, ¼, ¼) and 0.01 eV of Gaussian smearing. A learned potential proposed each route, and r²SCAN and HSE06 each relaxed its ends and its elastic band, unless a member's note says otherwise. The other hybrids are single points on HSE06's path, and the other functionals on r²SCAN's. Each member has its own lowest route, so the partner atoms can differ, as well as what the series changes. A route has a start and an end. Each is this route's own local minimum, with the reactants or the products side by side, and their lowest form can lie well under it. A site alone was relaxed once from the clean stack's structure, with no search for lower forms. Against 10 measured activation energies of H₂'s reaction with dangling bonds and of the H's loss, with zero-point terms, HSE06 was 0.35 eV off on average (16% of their size). That missed our marks, but beat predicting no change between like cases. The others' mean misses were: HISS 0.36 eV (17%), r²SCAN 0.39 eV (18%). At the Si and Ge of a channel, its barriers counted from H₂ in the gas were on average 0.33 eV too low (21%), and its energies to free an H atom 0.48 eV too high (18%). Some of the measured barriers count from H₂ dissolved in the oxide, which could move that first error by 0.1 eV (6%) either way. Those are all in Si, SiGe, SiC or SiO₂, and no other material's, passivant's or step's energy was checked."], "members": [{"member": "HCl", "note": "In HSE06 and r²SCAN the H that is given off ends bonded to Si93, and not as a free atom. In HSE06 the program warned that an end may lie above its minimum, which would make the barrier from it too low. In HSE06 the path from the end has to climb at least 1.64 eV out of a well past the top, which is more than its barrier. So no rate is given that way. In HSE06 the path passes a well of at least 1.64 eV, so it is more than one step, and only one of its tops was climbed. In HSE06 the path dips at least 1.64 eV under its start on that side of the top, so the barrier from that dip is higher. In HSE06 the path dips at least 0.24 eV under its end on that side of the top, so the barrier from that dip is higher. In r²SCAN the start reacted as it relaxed, so it was relaxed again with Si102–Cl238 held apart, at about a learned potential's distance. It is no minimum, and energies that count from it depend on that distance. In r²SCAN the program warned that the band's barrier is doubtful. In r²SCAN no point of the path is higher than its start, which stands for the top. In r²SCAN the path from the start has to climb at least 1.58 eV out of a well past the top, which is more than its barrier. So no rate is given that way. In r²SCAN the path passes a well of at least 1.58 eV, so it is more than one step, and only one of its tops was climbed. In r²SCAN the path dips at least 0.80 eV under its end on that side of the top, so the barrier from that dip is higher. In r²SCAN another route's end, with the products placed otherwise, lies 0.27 eV under this one's, so the barrier from there is that much higher. An H lies between its bonds at only one of HSE06's and r²SCAN's tops. So r²SCAN's zero-point terms may not suit the hybrids' barriers, and neither the hybrids' rates nor an isotope ratio is given.", "HSE06": -0.69, "HISS": -0.79, "LC-ωPBE": -0.84, "r²SCAN": -0.89, "r²SCAN+rVV10": -0.88, "RPBE": -0.67}, {"member": "HF", "note": "In HSE06 and r²SCAN the H that is given off ends bonded to Si89, and not as a free atom. In HSE06 and r²SCAN the program warned that an end may lie above its minimum, which would make the barrier from it too low. In HSE06 the path passes a well of at least 0.30 eV, so it is more than one step, and only one of its tops was climbed. In HSE06 the path dips at least 0.30 eV under its start on that side of the top, so the barrier from that dip is higher. In r²SCAN the path passes a well of at least 0.21 eV, so it is more than one step, and only one of its tops was climbed. In r²SCAN another route's start, with the reactants placed otherwise, lies 0.32 eV under this one's, so the barrier from there is that much higher.", "HSE06": -1.0, "HISS": -1.03, "LC-ωPBE": -0.99, "r²SCAN": -1.11, "r²SCAN+rVV10": -1.08, "RPBE": -1.04}, {"member": "H₂O", "note": "In HSE06 and r²SCAN the H that is given off ends bonded to Si93 and Si102, and not as a free atom. In HSE06 the program warned that an end may lie above its minimum, which would make the barrier from it too low. In HSE06 the path passes a well of at least 0.21 eV, so it is more than one step, and only one of its tops was climbed. In HSE06 the path dips at least 0.21 eV under its start on that side of the top, so the barrier from that dip is higher. HSE06's band came to another top than r²SCAN's, with an atom over 0.7 Å away. So their barriers differ by the route as well as by the functional, and the top's vibrations aren't those of HSE06's.", "HSE06": -0.29, "HISS": -0.26, "LC-ωPBE": -0.06, "r²SCAN": -0.33, "r²SCAN+rVV10": -0.32, "RPBE": -0.37}], "agreement": {"margin": 0.05, "all methods": {"on_each_member's_sign": {"agree": 3, "disagree": 0}, "on_each_pair's_order": {"agree": 3, "disagree": 0}}, "HISS against HSE06": {"on_each_member's_sign": {"agree": 3, "disagree": 0}, "on_each_pair's_order": {"agree": 3, "disagree": 0}, "mean_difference": -0.0333, "mean_absolute_difference_as_percent_of_the_mean_size": 8.1, "mean_absolute_difference_in_changes_between_members_as_percent_of_their_mean_size": 18.3}, "LC-ωPBE against HSE06": {"on_each_member's_sign": {"agree": 3, "disagree": 0}, "on_each_pair's_order": {"agree": 3, "disagree": 0}, "mean_difference": 0.03, "mean_absolute_difference_as_percent_of_the_mean_size": 19.7, "mean_absolute_difference_in_changes_between_members_as_percent_of_their_mean_size": 53.5}, "r²SCAN against HSE06": {"on_each_member's_sign": {"agree": 3, "disagree": 0}, "on_each_pair's_order": {"agree": 3, "disagree": 0}, "mean_difference": -0.117, "mean_absolute_difference_as_percent_of_the_mean_size": 17.7, "mean_absolute_difference_in_changes_between_members_as_percent_of_their_mean_size": 22.5}, "r²SCAN+rVV10 against HSE06": {"on_each_member's_sign": {"agree": 3, "disagree": 0}, "on_each_pair's_order": {"agree": 3, "disagree": 0}, "mean_difference": -0.1, "mean_absolute_difference_as_percent_of_the_mean_size": 15.2, "mean_absolute_difference_in_changes_between_members_as_percent_of_their_mean_size": 22.5}, "RPBE against HSE06": {"on_each_member's_sign": {"agree": 3, "disagree": 0}, "on_each_pair's_order": {"agree": 3, "disagree": 0}, "mean_difference": -0.0333, "mean_absolute_difference_as_percent_of_the_mean_size": 7.1, "mean_absolute_difference_in_changes_between_members_as_percent_of_their_mean_size": 14.1}}}, {"quantity": "the top's height over the separated reactants, with the site neutral, any molecule in the gas and any carrier at the band edge of Si, in eV", "methods_and_checks": ["Plane-wave PAW DFT, with waves that fade out about a cutoff of 510 eV and end at 561, the one k-point (¼, ¼, ¼) and 0.01 eV of Gaussian smearing. A learned potential proposed each route, and r²SCAN and HSE06 each relaxed its ends and its elastic band, unless a member's note says otherwise. The other hybrids are single points on HSE06's path, and the other functionals on r²SCAN's. Each member has its own lowest route, so the partner atoms can differ, as well as what the series changes. A route has a start and an end. Each is this route's own local minimum, with the reactants or the products side by side, and their lowest form can lie well under it. A site alone was relaxed once from the clean stack's structure, with no search for lower forms. Against 10 measured activation energies of H₂'s reaction with dangling bonds and of the H's loss, with zero-point terms, HSE06 was 0.35 eV off on average (16% of their size). That missed our marks, but beat predicting no change between like cases. The others' mean misses were: HISS 0.36 eV (17%), r²SCAN 0.39 eV (18%). At the Si and Ge of a channel, its barriers counted from H₂ in the gas were on average 0.33 eV too low (21%), and its energies to free an H atom 0.48 eV too high (18%). Some of the measured barriers count from H₂ dissolved in the oxide, which could move that first error by 0.1 eV (6%) either way. Those are all in Si, SiGe, SiC or SiO₂, and no other material's, passivant's or step's energy was checked."], "members": [{"member": "HCl", "note": "In HSE06 and r²SCAN the H that is given off ends bonded to Si93, and not as a free atom. In HSE06 the program warned that an end may lie above its minimum, which would make the barrier from it too low. In HSE06 the path from the end has to climb at least 1.64 eV out of a well past the top, which is more than its barrier. So no rate is given that way. In HSE06 the path passes a well of at least 1.64 eV, so it is more than one step, and only one of its tops was climbed. In HSE06 the path dips at least 1.64 eV under its start on that side of the top, so the barrier from that dip is higher. In HSE06 the path dips at least 0.24 eV under its end on that side of the top, so the barrier from that dip is higher. In r²SCAN the start reacted as it relaxed, so it was relaxed again with Si102–Cl238 held apart, at about a learned potential's distance. It is no minimum, and energies that count from it depend on that distance. In r²SCAN the program warned that the band's barrier is doubtful. In r²SCAN no point of the path is higher than its start, which stands for the top. In r²SCAN the path from the start has to climb at least 1.58 eV out of a well past the top, which is more than its barrier. So no rate is given that way. In r²SCAN the path passes a well of at least 1.58 eV, so it is more than one step, and only one of its tops was climbed. In r²SCAN the path dips at least 0.80 eV under its end on that side of the top, so the barrier from that dip is higher. In r²SCAN another route's end, with the products placed otherwise, lies 0.27 eV under this one's, so the barrier from there is that much higher. An H lies between its bonds at only one of HSE06's and r²SCAN's tops. So r²SCAN's zero-point terms may not suit the hybrids' barriers, and neither the hybrids' rates nor an isotope ratio is given.", "HSE06": 1.22, "HISS": 1.34, "LC-ωPBE": 1.52, "r²SCAN": 0.99, "r²SCAN+rVV10": 0.67, "RPBE": 1.64}, {"member": "HF", "note": "In HSE06 and r²SCAN the H that is given off ends bonded to Si89, and not as a free atom. In HSE06 and r²SCAN the program warned that an end may lie above its minimum, which would make the barrier from it too low. In HSE06 the path passes a well of at least 0.30 eV, so it is more than one step, and only one of its tops was climbed. In HSE06 the path dips at least 0.30 eV under its start on that side of the top, so the barrier from that dip is higher. In r²SCAN the path passes a well of at least 0.21 eV, so it is more than one step, and only one of its tops was climbed. In r²SCAN another route's start, with the reactants placed otherwise, lies 0.32 eV under this one's, so the barrier from there is that much higher.", "HSE06": 0.38, "HISS": 0.35, "LC-ωPBE": 0.35, "r²SCAN": 0.18, "r²SCAN+rVV10": 0.0, "RPBE": 0.73}, {"member": "H₂", "note": "In HSE06 and r²SCAN the H that is given off ends bonded to Si93, and not as a free atom. In HSE06 the program warned that an end may lie above its minimum, which would make the barrier from it too low. In HSE06 the path passes a well of at least 0.25 eV, so it is more than one step, and only one of its tops was climbed. In HSE06 the path dips at least 0.12 eV under its end on that side of the top, so the barrier from that dip is higher.", "HSE06": 1.0, "HISS": 0.95, "LC-ωPBE": 0.95, "r²SCAN": 0.89, "r²SCAN+rVV10": 0.78, "RPBE": 1.31}, {"member": "H₂O", "note": "The two functionals' paths differ, so only the values on HSE06's, whose climbed top is the lower, are given here. In HSE06 and r²SCAN the H that is given off ends bonded to Si93 and Si102, and not as a free atom. In HSE06 the program warned that an end may lie above its minimum, which would make the barrier from it too low. In HSE06 the path passes a well of at least 0.21 eV, so it is more than one step, and only one of its tops was climbed. In HSE06 the path dips at least 0.21 eV under its start on that side of the top, so the barrier from that dip is higher. HSE06's band came to another top than r²SCAN's, with an atom over 0.7 Å away. So their barriers differ by the route as well as by the functional, and the top's vibrations aren't those of HSE06's.", "HSE06": 0.47, "HISS": 0.48, "LC-ωPBE": 0.49}, {"member": "NH₃", "note": "In HSE06 and r²SCAN the step between the relaxed ends differs from its name, as Si102–N238 is bonded at both ends. In HSE06 and r²SCAN the H that is given off ends bonded to Si93, and not as a free atom. In r²SCAN another route's end, with the products placed otherwise, lies 0.47 eV under this one's, so the barrier from there is that much higher.", "HSE06": 0.88, "HISS": 0.94, "LC-ωPBE": 0.99, "r²SCAN": 0.6, "r²SCAN+rVV10": 0.31, "RPBE": 1.36}], "agreement": {"margin": 0.05, "all methods": {"on_each_member's_sign": {"agree": 4, "disagree": 0, "too_close_to_tell": 1}, "on_each_pair's_order": {"agree": 8, "disagree": 1, "too_close_to_tell": 1}}, "HISS against HSE06": {"on_each_member's_sign": {"agree": 5, "disagree": 0}, "on_each_pair's_order": {"agree": 9, "disagree": 0, "too_close_to_tell": 1}, "mean_difference": 0.022, "mean_absolute_difference_as_percent_of_the_mean_size": 6.8, "mean_absolute_difference_in_changes_between_members_as_percent_of_their_mean_size": 19.5}, "LC-ωPBE against HSE06": {"on_each_member's_sign": {"agree": 5, "disagree": 0}, "on_each_pair's_order": {"agree": 9, "disagree": 0, "too_close_to_tell": 1}, "mean_difference": 0.07, "mean_absolute_difference_as_percent_of_the_mean_size": 12.9, "mean_absolute_difference_in_changes_between_members_as_percent_of_their_mean_size": 38.0}, "r²SCAN against HSE06": {"on_each_member's_sign": {"agree": 4, "disagree": 0}, "on_each_pair's_order": {"agree": 6, "disagree": 0}, "mean_difference": -0.205, "mean_absolute_difference_as_percent_of_the_mean_size": 23.6, "mean_absolute_difference_in_changes_between_members_as_percent_of_their_mean_size": 20.5}, "r²SCAN+rVV10 against HSE06": {"on_each_member's_sign": {"agree": 3, "disagree": 0, "too_close_to_tell": 1}, "on_each_pair's_order": {"agree": 5, "disagree": 1}, "mean_difference": -0.43, "mean_absolute_difference_as_percent_of_the_mean_size": 49.4, "mean_absolute_difference_in_changes_between_members_as_percent_of_their_mean_size": 46.2}, "RPBE against HSE06": {"on_each_member's_sign": {"agree": 4, "disagree": 0}, "on_each_pair's_order": {"agree": 5, "disagree": 0, "too_close_to_tell": 1}, "mean_difference": 0.39, "mean_absolute_difference_as_percent_of_the_mean_size": 44.8, "mean_absolute_difference_in_changes_between_members_as_percent_of_their_mean_size": 22.0}}}, {"quantity": "the reaction energy between the separated reactants and products, in eV", "methods_and_checks": ["Plane-wave PAW DFT, with waves that fade out about a cutoff of 510 eV and end at 561, the one k-point (¼, ¼, ¼) and 0.01 eV of Gaussian smearing. A learned potential proposed each route, and r²SCAN and HSE06 each relaxed its ends and its elastic band, unless a member's note says otherwise. The other hybrids are single points on HSE06's path, and the other functionals on r²SCAN's. Each member has its own lowest route, so the partner atoms can differ, as well as what the series changes. A route has a start and an end. Each is this route's own local minimum, with the reactants or the products side by side, and their lowest form can lie well under it. A site alone was relaxed once from the clean stack's structure, with no search for lower forms. Against 10 measured activation energies of H₂'s reaction with dangling bonds and of the H's loss, with zero-point terms, HSE06 was 0.35 eV off on average (16% of their size). That missed our marks, but beat predicting no change between like cases. The others' mean misses were: HISS 0.36 eV (17%), r²SCAN 0.39 eV (18%). At the Si and Ge of a channel, its barriers counted from H₂ in the gas were on average 0.33 eV too low (21%), and its energies to free an H atom 0.48 eV too high (18%). Some of the measured barriers count from H₂ dissolved in the oxide, which could move that first error by 0.1 eV (6%) either way. Those are all in Si, SiGe, SiC or SiO₂, and no other material's, passivant's or step's energy was checked."], "members": [{"member": "HCl", "note": "In HSE06 and r²SCAN the H that is given off ends bonded to Si93, and not as a free atom. In HSE06 the program warned that an end may lie above its minimum, which would make the barrier from it too low. In HSE06 the path from the end has to climb at least 1.64 eV out of a well past the top, which is more than its barrier. So no rate is given that way. In HSE06 the path passes a well of at least 1.64 eV, so it is more than one step, and only one of its tops was climbed. In HSE06 the path dips at least 1.64 eV under its start on that side of the top, so the barrier from that dip is higher. In HSE06 the path dips at least 0.24 eV under its end on that side of the top, so the barrier from that dip is higher. In r²SCAN the start reacted as it relaxed, so it was relaxed again with Si102–Cl238 held apart, at about a learned potential's distance. It is no minimum, and energies that count from it depend on that distance. In r²SCAN the program warned that the band's barrier is doubtful. In r²SCAN no point of the path is higher than its start, which stands for the top. In r²SCAN the path from the start has to climb at least 1.58 eV out of a well past the top, which is more than its barrier. So no rate is given that way. In r²SCAN the path passes a well of at least 1.58 eV, so it is more than one step, and only one of its tops was climbed. In r²SCAN the path dips at least 0.80 eV under its end on that side of the top, so the barrier from that dip is higher. In r²SCAN another route's end, with the products placed otherwise, lies 0.27 eV under this one's, so the barrier from there is that much higher. An H lies between its bonds at only one of HSE06's and r²SCAN's tops. So r²SCAN's zero-point terms may not suit the hybrids' barriers, and neither the hybrids' rates nor an isotope ratio is given.", "HSE06": 0.75, "HISS": 0.62, "LC-ωPBE": 0.56, "r²SCAN": 0.63, "r²SCAN+rVV10": 0.38, "RPBE": 1.31}, {"member": "HF", "note": "In HSE06 and r²SCAN the H that is given off ends bonded to Si89, and not as a free atom. In HSE06 and r²SCAN the program warned that an end may lie above its minimum, which would make the barrier from it too low. In HSE06 the path passes a well of at least 0.30 eV, so it is more than one step, and only one of its tops was climbed. In HSE06 the path dips at least 0.30 eV under its start on that side of the top, so the barrier from that dip is higher. In r²SCAN the path passes a well of at least 0.21 eV, so it is more than one step, and only one of its tops was climbed. In r²SCAN another route's start, with the reactants placed otherwise, lies 0.32 eV under this one's, so the barrier from there is that much higher.", "HSE06": -0.15, "HISS": -0.27, "LC-ωPBE": -0.33, "r²SCAN": -0.24, "r²SCAN+rVV10": -0.32, "RPBE": 0.18}, {"member": "H₂", "note": "In HSE06 and r²SCAN the H that is given off ends bonded to Si93, and not as a free atom. In HSE06 the program warned that an end may lie above its minimum, which would make the barrier from it too low. In HSE06 the path passes a well of at least 0.25 eV, so it is more than one step, and only one of its tops was climbed. In HSE06 the path dips at least 0.12 eV under its end on that side of the top, so the barrier from that dip is higher.", "HSE06": 0.93, "HISS": 0.85, "LC-ωPBE": 0.81, "r²SCAN": 1.04, "r²SCAN+rVV10": 1.01, "RPBE": 1.18}], "agreement": {"margin": 0.05, "all methods": {"on_each_member's_sign": {"agree": 2, "disagree": 1}, "on_each_pair's_order": {"agree": 2, "disagree": 1}}, "HISS against HSE06": {"on_each_member's_sign": {"agree": 3, "disagree": 0}, "on_each_pair's_order": {"agree": 3, "disagree": 0}, "mean_difference": -0.11, "mean_absolute_difference_as_percent_of_the_mean_size": 18.0, "mean_absolute_difference_in_changes_between_members_as_percent_of_their_mean_size": 4.6}, "LC-ωPBE against HSE06": {"on_each_member's_sign": {"agree": 3, "disagree": 0}, "on_each_pair's_order": {"agree": 3, "disagree": 0}, "mean_difference": -0.163, "mean_absolute_difference_as_percent_of_the_mean_size": 26.8, "mean_absolute_difference_in_changes_between_members_as_percent_of_their_mean_size": 6.5}, "r²SCAN against HSE06": {"on_each_member's_sign": {"agree": 3, "disagree": 0}, "on_each_pair's_order": {"agree": 3, "disagree": 0}, "mean_difference": -0.0333, "mean_absolute_difference_as_percent_of_the_mean_size": 17.5, "mean_absolute_difference_in_changes_between_members_as_percent_of_their_mean_size": 21.3}, "r²SCAN+rVV10 against HSE06": {"on_each_member's_sign": {"agree": 3, "disagree": 0}, "on_each_pair's_order": {"agree": 3, "disagree": 0}, "mean_difference": -0.153, "mean_absolute_difference_as_percent_of_the_mean_size": 33.9, "mean_absolute_difference_in_changes_between_members_as_percent_of_their_mean_size": 41.7}, "RPBE against HSE06": {"on_each_member's_sign": {"agree": 2, "disagree": 1}, "on_each_pair's_order": {"agree": 2, "disagree": 1}, "mean_difference": 0.38, "mean_absolute_difference_as_percent_of_the_mean_size": 62.3, "mean_absolute_difference_in_changes_between_members_as_percent_of_their_mean_size": 28.7}}}]}